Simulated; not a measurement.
{"material": "K₀.₅Ag₀.₅TaO₃/LaGa₀.₇₅Sc₀.₂₅O₃ on LaGa₀.₇₅Sc₀.₂₅O₃(001)", "family": "junctions of perovskite oxides", "design": {"substrate": "LaGa0.75Sc0.25O3", "face": "001", "first": "K0.5Ag0.5TaO3", "second": "LaGa0.75Sc0.25O3"}, "junction": "K₀.₅Ag₀.₅TaO₃/LaGa₀.₇₅Sc₀.₂₅O₃ on LaGa₀.₇₅Sc₀.₂₅O₃(001)", "structure": "perovskite", "substrate": "LaGa₀.₇₅Sc₀.₂₅O₃", "face": "(001)", "method": {"program": "dft", "version": "0.2.0 for most permittivities and relaxations of superlattices", "settings": "PAW at 520 eV. Each layer is relaxed in r²SCAN as a strained bulk crystal. Its band edges are those of a dielectric-dependent hybrid, which is PBE0 with its share of exact exchange set once to the inverse of the layer's electronic permittivity in r²SCAN. r²SCAN adds the shifts from a finer k-mesh and from spin–orbit coupling. The potentials at the atoms of an r²SCAN superlattice line up the two layers, whose middles are held while the interfaces relax, and the barriers are the mean of its two interfaces'."}, "check_against_measurements": {"summary": "The barrier for holes was compared with five measured junctions (Schafranek et al., 2011; Treske et al., 2015; Baniecki et al., 2017; Kim et al., 2019; Hoffmann et al., 2026), which are too few for a verdict. Two of the five are photoemission values that their authors think 0.3 and 0.4 eV too small, and two more junctions were left out since laboratories disagree. Its mean error was 0.58 eV in a value, more than the measured values' mean size of 0.34 eV, and 0.43 eV in a change between two junctions, which beats predicting no change (0.73 eV) only through one of the five. Two barriers calculated as 1.1 eV were measured as 0.16 and 0.30 eV, and one calculated as −0.54 eV as 0.15 eV. HSE06, which hadn't been chosen beforehand, did better on the same five, with 0.37 eV in a value and 0.16 eV in a change. The barrier for electrons did worse than predicting no change, with a mean error of 1.2 eV on six junctions, whose values were derived from valence offsets and gaps, or from tunnelling fits that their authors call underestimates (Kim et al., 2017 and 2019; Cho et al., 2021). Alloys and the gaps are unchecked.", "properties": {"barrier for holes": {"bar": "missed, with too few cases, an error in a change of 0.43 eV, against a bar of 0.35 and 0.73 for predicting no change, and an error in a value of 0.58 eV, against a bar of 0.17", "least_change_taken_as_resolved": "0.75 eV"}}, "failed": {"barrier for electrons": "an error in a change of 0.83 eV, against a bar of 0.13 and 0.27 for predicting no change"}}, "warnings": "An alloy is one small ordered cell, the interfaces are undoped, and the atoms don't vibrate. Whether a layer could be grown, or would relax its strain, separate or take another structure, is untested. Each bulk layer keeps a centre of inversion, so a ferroelectric is calculated unpolarised. The superlattice's free planes can polarise. In five junctions with a titanate, barring their moves in the plane changed the r²SCAN line-up by up to 0.05 eV. Relaxed in the DFT code's r²SCAN, eleven alloys' lattice constants lay from 0.1% below to 0.8% above the interpolated ones, so an alloy's strains can be out by that much. Two B cations in equal amounts are in rock-salt order, whose gap may be far from a random alloy's. The layers share an AO plane at one interface and a BO₂ plane at the other, and the barriers are the mean of the two. Those planes leave no charge even where the cations' valences differ, so any electron gas is left out.", "definitions": "The barrier for electrons is the second layer's conduction edge less the first's, and that for holes is the first's valence edge less the second's. Of the four methods, the last is the result, and the only one that the check against measurements speaks of. The substrate only sets the lattice in the plane. Strain is positive under tension, against a lattice that in an alloy is interpolated linearly between calculated ones.", "barriers_from_the_first_layer_into_the_second_eV": {"r²SCAN": {"electrons": 2.343, "holes": 0.082}, "HSE06": {"electrons": 2.437, "holes": 0.073}, "dielectric-dependent hybrid": {"electrons": 2.468, "holes": 0.235}, "that hybrid with spin–orbit coupling": {"electrons": 2.61, "holes": 0.268}}, "calculated_alignment": "straddling (type I)", "layers": [{"material": "K₀.₅Ag₀.₅TaO₃", "is_an_ordered_model_of_an_alloy": true, "strains_along_the_cell_vectors_in_the_plane_percent": [-0.59, -0.59], "principal_strains_in_the_plane_percent": [-0.59, -0.59], "strain_along_the_growth_percent": 0.65, "mean_bonds_A": {"Ta–O": 1.98}, "mean_B_O_B_angles_degrees": {"in the plane": 172.2, "across the plane": 172.9}, "electronic_permittivity_r2scan": 5.32, "share_of_exact_exchange": 0.188, "orbitals_of_the_edges_r2scan": {"valence": {"O 2p": 0.491, "Ag 4d": 0.509}, "conduction": {"Ta 5d": 1.0}}, "gap_eV": {"r²SCAN": 2.539, "HSE06": 3.554, "dielectric-dependent hybrid": 3.764, "that hybrid with spin–orbit coupling": 3.589}, "structure_before_relaxing_A": {"symbols": ["O", "O", "O", "O", "O", "O", "O", "O", "O", "O", "O", "O", "Ta", "Ta", "Ta", "Ta", "K", "Ag", "K", "Ag"], "cell": [[5.565, 0.0, 0.0], [0.0, 5.565, 0.0], [0.0, 0.0, 7.945135]], "positions": [[1.252125, 1.530375, -0.198623], [4.034625, 1.252125, 0.198623], [1.530375, 4.312875, -0.198623], [4.312875, 4.034625, 0.198623], [0.278258, 0.0, 1.986284], [2.504242, 2.7825, 1.986284], [1.252125, 1.530375, 4.17119], [4.034625, 1.252125, 3.773945], [1.530375, 4.312875, 4.17119], [4.312875, 4.034625, 3.773945], [-0.278258, 0.0, 5.958851], [3.060758, 2.7825, 5.958851], [0.0, 0.0, 0.0], [2.7825, 2.7825, 0.0], [0.0, 0.0, 3.972567], [2.7825, 2.7825, 3.972567], [2.7825, 0.0, 1.986284], [0.0, 2.7825, 1.986284], [2.7825, 0.0, 5.958851], [0.0, 2.7825, 5.958851]]}, "structure_after_relaxing_A": {"symbols": ["O", "O", "O", "O", "O", "O", "O", "O", "O", "O", "O", "O", "Ta", "Ta", "Ta", "Ta", "K", "Ag", "K", "Ag"], "cell": [[5.565, 0.0, 0.0], [0.0, 5.565, 0.0], [0.0, 0.0, 7.968506]], "positions": [[1.319471, 1.463018, 7.841514], [4.098538, 1.316022, 0.00197], [1.466462, 4.248978, 7.966537], [4.245529, 4.101982, 0.126992], [0.069089, 0.102506, 1.992127], [2.676819, 2.715726, 1.992127], [1.319471, 1.463018, 4.111245], [4.098538, 1.316022, 3.982284], [1.466462, 4.248978, 3.986223], [4.245529, 4.101982, 3.857261], [5.495911, -0.102506, 5.97638], [2.888181, 2.849274, 5.97638], [-0.0, -0.0, -0.0], [2.7825, 2.7825, -0.0], [-0.0, -0.0, 3.984253], [2.7825, 2.7825, 3.984253], [2.791344, -0.009508, 1.992127], [0.005905, 2.776039, 1.992127], [2.773656, 0.009508, 5.97638], [-0.005905, 2.788961, 5.97638]]}}, {"material": "LaGa₀.₇₅Sc₀.₂₅O₃", "is_an_ordered_model_of_an_alloy": true, "strains_along_the_cell_vectors_in_the_plane_percent": [0.0, 0.0], "principal_strains_in_the_plane_percent": [0.0, 0.0], "strain_along_the_growth_percent": 0.07, "mean_bonds_A": {"Ga–O": 1.991, "Sc–O": 2.07}, "mean_B_O_B_angles_degrees": {"in the plane": 156.7, "across the plane": 155.6}, "electronic_permittivity_r2scan": 4.63, "share_of_exact_exchange": 0.216, "orbitals_of_the_edges_r2scan": {"valence": {"O 2p": 0.957, "Ga 3d": 0.007, "La 5p": 0.021, "La 5d": 0.009}, "conduction": {"O 2s": 0.011, "O 2p": 0.026, "Ga 4p": 0.007, "Sc 3d": 0.277, "La 5d": 0.171, "La 4f": 0.508}}, "gap_eV": {"r²SCAN": 4.964, "HSE06": 6.063, "dielectric-dependent hybrid": 6.467, "that hybrid with spin–orbit coupling": 6.467}, "structure_before_relaxing_A": {"symbols": ["O", "O", "O", "O", "O", "O", "O", "O", "O", "O", "O", "O", "Ga", "Ga", "Ga", "Sc", "La", "La", "La", "La"], "cell": [[5.565, 0.0, 0.0], [0.0, 5.565, 0.0], [0.0, 0.0, 7.87]], "positions": [[1.252125, 1.530375, -0.196752], [4.034625, 1.252125, 0.196752], [1.530375, 4.312875, -0.196752], [4.312875, 4.034625, 0.196752], [0.278247, 0.0, 1.9675], [2.504253, 2.7825, 1.9675], [1.252125, 1.530375, 4.131752], [4.034625, 1.252125, 3.738248], [1.530375, 4.312875, 4.131752], [4.312875, 4.034625, 3.738248], [-0.278247, 0.0, 5.9025], [3.060747, 2.7825, 5.9025], [0.0, 0.0, 0.0], [2.7825, 2.7825, 0.0], [0.0, 0.0, 3.935], [2.7825, 2.7825, 3.935], [2.7825, 0.0, 1.9675], [0.0, 2.7825, 1.9675], [2.7825, 0.0, 5.9025], [0.0, 2.7825, 5.9025]]}, "structure_after_relaxing_A": {"symbols": ["O", "O", "O", "O", "O", "O", "O", "O", "O", "O", "O", "O", "Ga", "Ga", "Ga", "Sc", "La", "La", "La", "La"], "cell": [[5.565, 0.0, 0.0], [0.0, 5.565, 0.0], [-0.015183, -0.00284, 7.875495]], "positions": [[1.232048, 1.529903, 7.554935], [4.036533, 1.244214, 0.319417], [1.513284, 4.317946, 7.556078], [4.317769, 4.032257, 0.32056], [0.429571, 0.082294, 1.942813], [2.374126, 2.84961, 1.904235], [1.129608, 1.570903, 4.2488], [3.998713, 1.142539, 3.62128], [1.551104, 4.419621, 4.254214], [4.420209, 3.991257, 3.626695], [5.120246, -0.085134, 5.932682], [3.175691, 2.71255, 5.97126], [0.0, -0.0, 0.0], [2.7825, 2.7825, 0.0], [-0.007591, -0.00142, 3.937747], [2.774909, 2.78108, 3.937747], [2.821283, -0.144652, 1.930739], [-0.03372, 2.616197, 1.938371], [2.728534, 0.141812, 5.944756], [0.018537, 2.945963, 5.937123]]}}], "superlattice": {"thicknesses_A": {"K₀.₅Ag₀.₅TaO₃": 21.9, "LaGa₀.₇₅Sc₀.₂₅O₃": 25.6}, "atoms_held": [1, 3, 6, 8, 11, 14, 17, 20, 23, 26, 29, 31, 34, 36, 39, 42, 45, 48, 51, 53, 56, 59, 63, 66, 70, 73, 76, 79, 82, 85, 89, 92, 95, 98, 102, 105, 108, 111, 115, 118], "structure_before_relaxing_A": {"symbols": ["O", "O", "O", "O", "O", "O", "O", "O", "O", "O", "O", "O", "O", "O", "O", "O", "O", "O", "O", "O", "O", "O", "O", "O", "O", "O", "O", "O", "O", "O", "O", "O", "O", "Ta", "Ta", "Ta", "Ta", "Ta", "Ta", "Ta", "Ta", "Ta", "Ta", "Ta", "K", "K", "K", "Ag", "Ag", "Ag", "K", "K", "Ag", "Ag", "Ag", "O", "O", "O", "O", "O", "O", "O", "O", "O", "O", "O", "O", "O", "O", "O", "O", "O", "O", "O", "O", "O", "O", "O", "O", "O", "O", "O", "O", "O", "O", "O", "O", "O", "O", "O", "O", "O", "O", "O", "Ga", "Ga", "Ga", "Ga", "Ga", "Ga", "Ga", "Ga", "Ga", "Ga", "Sc", "Sc", "Sc", "La", "La", "La", "La", "La", "La", "La", "La", "La", "La", "La", "La", "La"], "cell": [[5.565, 0.0, 0.0], [0.0, 5.565, 0.0], [-0.049345, -0.00923, 47.50875]], "positions": [[1.270126, 1.453788, 47.381758], [1.319471, 1.463018, 7.841514], [1.319471, 1.463018, 15.81002], [4.098538, 1.316022, 7.970476], [4.098538, 1.316022, 15.938982], [1.417117, 4.239748, 47.506781], [1.466462, 4.248978, 7.966537], [1.466462, 4.248978, 15.935043], [4.245529, 4.101982, 8.095498], [4.245529, 4.101982, 16.064004], [0.069089, 0.102506, 1.992127], [0.069089, 0.102506, 9.960633], [0.069089, 0.102506, 17.929139], [2.676819, 2.715726, 1.992127], [2.676819, 2.715726, 9.960633], [2.676819, 2.715726, 17.929139], [1.319471, 1.463018, 4.111245], [1.319471, 1.463018, 12.079751], [1.319471, 1.463018, 20.048257], [4.098538, 1.316022, 3.982284], [4.098538, 1.316022, 11.95079], [4.098538, 1.316022, 19.919296], [1.466462, 4.248978, 3.986223], [1.466462, 4.248978, 11.954729], [1.466462, 4.248978, 19.923235], [4.245529, 4.101982, 3.857261], [4.245529, 4.101982, 11.825767], [4.245529, 4.101982, 19.794273], [5.495911, 5.462494, 5.97638], [5.495911, 5.462494, 13.944886], [2.888181, 2.849274, 5.97638], [2.888181, 2.849274, 13.944886], [2.888181, 2.849274, 21.913392], [-0.0, 0.0, -0.0], [-0.0, 0.0, 7.968506], [-0.0, 0.0, 15.937012], [2.7825, 2.7825, 7.968506], [2.7825, 2.7825, 15.937012], [-0.0, 0.0, 3.984253], [-0.0, 0.0, 11.952759], [-0.0, 0.0, 19.921265], [2.7825, 2.7825, 3.984253], [2.7825, 2.7825, 11.952759], [2.7825, 2.7825, 19.921265], [2.791344, 5.555492, 1.992127], [2.791344, 5.555492, 9.960633], [2.791344, 5.555492, 17.929139], [0.005905, 2.776039, 1.992127], [0.005905, 2.776039, 9.960633], [0.005905, 2.776039, 17.929139], [2.773656, 0.009508, 5.97638], [2.773656, 0.009508, 13.944886], [-0.005905, 2.788961, 5.97638], [-0.005905, 2.788961, 13.944886], [-0.005905, 2.788961, 21.913392], [1.243435, 1.532033, 23.561705], [1.228252, 1.529193, 31.4372], [1.213069, 1.526353, 39.312695], [4.032737, 1.243504, 24.201682], [4.017554, 1.240664, 32.077177], [4.002371, 1.237824, 39.952672], [4.036533, 1.244214, 0.319417], [1.524671, 4.320076, 23.562848], [1.509488, 4.317236, 31.438343], [1.494305, 4.314396, 39.313838], [4.313973, 4.031547, 24.202825], [4.29879, 4.028707, 32.07832], [4.283607, 4.025867, 39.953815], [4.317769, 4.032257, 0.32056], [0.425775, 0.081584, 25.825078], [0.410592, 0.078744, 33.700573], [0.395409, 0.075904, 41.576068], [2.37033, 2.8489, 25.7865], [2.355147, 2.84606, 33.661995], [2.339964, 2.84322, 41.53749], [1.125812, 1.570193, 28.131065], [1.110629, 1.567353, 36.00656], [1.095446, 1.564513, 43.882055], [3.994917, 1.141829, 27.503545], [3.979734, 1.138989, 35.37904], [3.964551, 1.136149, 43.254535], [1.547308, 4.418911, 28.136479], [1.532125, 4.416071, 36.011974], [1.516942, 4.413231, 43.887469], [4.416413, 3.990547, 27.50896], [4.40123, 3.987707, 35.384455], [4.386047, 3.984867, 43.25995], [5.131633, 5.481996, 21.939452], [5.11645, 5.479156, 29.814947], [5.101267, 5.476316, 37.690442], [5.086084, 5.473476, 45.565937], [3.171895, 2.71184, 29.853525], [3.156712, 2.709, 37.72902], [3.141529, 2.70616, 45.604515], [-0.003796, -0.00071, 23.882265], [-0.018979, -0.00355, 31.75776], [-0.034162, -0.00639, 39.633255], [2.778704, 2.78179, 23.882265], [2.763521, 2.77895, 31.75776], [2.748338, 2.77611, 39.633255], [2.7825, 2.7825, 0.0], [-0.011387, -0.00213, 27.820012], [-0.02657, -0.00497, 35.695507], [-0.041753, -0.00781, 43.571002], [2.771113, 2.78037, 27.820012], [2.75593, 2.77753, 35.695507], [2.740747, 2.77469, 43.571002], [2.817487, 5.419638, 25.813004], [2.802304, 5.416798, 33.688499], [2.787121, 5.413958, 41.563994], [5.527484, 2.615487, 25.820636], [5.512301, 2.612647, 33.696131], [5.497118, 2.609807, 41.571626], [2.739921, 0.143942, 21.951526], [2.724738, 0.141102, 29.827021], [2.709555, 0.138262, 37.702516], [2.694372, 0.135422, 45.578011], [0.014741, 2.945253, 29.819388], [-0.000442, 2.942413, 37.694883], [-0.015625, 2.939573, 45.570378]]}, "structure_after_relaxing_A": {"symbols": ["O", "O", "O", "O", "O", "O", "O", "O", "O", "O", "O", "O", "O", "O", "O", "O", "O", "O", "O", "O", "O", "O", "O", "O", "O", "O", "O", "O", "O", "O", "O", "O", "O", "Ta", "Ta", "Ta", "Ta", "Ta", "Ta", "Ta", "Ta", "Ta", "Ta", "Ta", "K", "K", "K", "Ag", "Ag", "Ag", "K", "K", "Ag", "Ag", "Ag", "O", "O", "O", "O", "O", "O", "O", "O", "O", "O", "O", "O", "O", "O", "O", "O", "O", "O", "O", "O", "O", "O", "O", "O", "O", "O", "O", "O", "O", "O", "O", "O", "O", "O", "O", "O", "O", "O", "O", "Ga", "Ga", "Ga", "Ga", "Ga", "Ga", "Ga", "Ga", "Ga", "Ga", "Sc", "Sc", "Sc", "La", "La", "La", "La", "La", "La", "La", "La", "La", "La", "La", "La", "La"], "cell": [[5.565, 0.0, 0.0], [0.0, 5.565, 0.0], [-0.049345, -0.00923, 47.50875]], "positions": [[1.312862, 1.405894, 47.158481], [1.319471, 1.463018, 7.841514], [1.319691, 1.461133, 15.777141], [4.098538, 1.316022, 7.970476], [4.098825, 1.319273, 15.958835], [1.424133, 4.24508, 47.229797], [1.466462, 4.248978, 7.966537], [1.464174, 4.248293, 15.929659], [4.245529, 4.101982, 8.095498], [4.240786, 4.103896, 16.088873], [0.168947, 0.136552, 2.010403], [0.069089, 0.102506, 9.960633], [0.121039, 0.145723, 17.936174], [2.548712, 2.727097, 1.997259], [2.676819, 2.715726, 9.960633], [2.589532, 2.698273, 17.93854], [1.291712, 1.489082, 4.172703], [1.319471, 1.463018, 12.079751], [1.334525, 1.447007, 20.189906], [4.086775, 1.311772, 3.938971], [4.098538, 1.316022, 11.95079], [4.000805, 1.156701, 19.927176], [1.477092, 4.28719, 4.022774], [1.466462, 4.248978, 11.954729], [1.630772, 4.347621, 20.066328], [4.257301, 4.107229, 3.814399], [4.245529, 4.101982, 11.825767], [4.393188, 3.956118, 19.636096], [5.467114, 5.456255, 5.986766], [5.495911, 5.462494, 13.944886], [2.910792, 2.852773, 5.977245], [2.888181, 2.849274, 13.944886], [3.093174, 2.870716, 21.859292], [-0.012668, 0.015102, 0.114568], [0.0, 0.0, 7.968506], [0.009549, -0.007358, 15.937229], [2.7825, 2.7825, 7.968506], [2.78409, 2.772419, 15.934041], [0.005353, 0.005072, 4.041467], [0.0, 0.0, 11.952759], [-0.001381, -0.017427, 19.938093], [2.770927, 2.786214, 3.924038], [2.7825, 2.7825, 11.952759], [2.821077, 2.785602, 19.932864], [2.807616, 5.550546, 1.9745], [2.791344, 5.555492, 9.960633], [2.800858, 5.534811, 17.906069], [0.017148, 2.799492, 1.981478], [0.005905, 2.776039, 9.960633], [0.042289, 2.739251, 17.906408], [2.773384, 0.017697, 5.980589], [2.773656, 0.009508, 13.944886], [-0.032244, 2.785448, 5.973821], [-0.005905, 2.788961, 13.944886], [-0.017478, 2.811526, 22.138949], [1.311795, 1.464721, 23.537124], [1.228252, 1.529193, 31.4372], [1.211645, 1.524916, 39.31192], [4.023785, 1.233067, 24.064403], [4.017554, 1.240664, 32.077177], [4.002045, 1.231281, 39.951301], [4.144128, 1.327076, 0.002121], [1.566316, 4.345795, 23.720951], [1.509488, 4.317236, 31.438343], [1.496308, 4.313637, 39.328668], [4.239334, 4.102985, 24.204447], [4.29879, 4.028707, 32.07832], [4.285909, 4.020806, 39.956618], [4.308087, 4.082108, 0.183957], [0.378386, 0.136722, 25.817878], [0.410592, 0.078744, 33.700573], [0.381856, 0.083825, 41.571362], [2.395634, 2.763093, 25.777483], [2.355147, 2.84606, 33.661995], [2.352984, 2.819837, 41.535959], [1.127047, 1.576989, 28.133937], [1.110629, 1.567353, 36.00656], [1.076391, 1.566552, 43.880697], [3.984755, 1.129243, 27.538553], [3.979734, 1.138989, 35.37904], [3.942455, 1.089976, 43.321834], [1.569681, 4.439677, 28.089615], [1.532125, 4.416071, 36.011974], [1.553499, 4.43269, 43.818234], [4.442093, 3.973268, 27.476846], [4.40123, 3.987707, 35.384455], [4.413239, 3.948349, 43.267666], [5.291756, 5.381559, 21.856806], [5.123559, 5.465376, 29.81077], [5.101267, 5.476316, 37.690442], [5.181069, 5.424846, 45.55043], [3.170287, 2.723008, 29.850636], [3.156712, 2.709, 37.72902], [3.082059, 2.81318, 45.598465], [0.016421, -0.038295, 23.877103], [-0.018979, -0.00355, 31.75776], [-0.036907, -0.006918, 39.625835], [2.758418, 2.786091, 23.855492], [2.763521, 2.77895, 31.75776], [2.752234, 2.769106, 39.631275], [2.803493, 2.796025, 0.074469], [-0.013775, 0.006754, 27.810271], [-0.02657, -0.00497, 35.695507], [-0.024507, -0.03149, 43.543796], [2.780624, 2.779608, 27.806689], [2.75593, 2.77753, 35.695507], [2.735009, 2.760353, 43.579056], [2.802456, 5.446284, 25.832328], [2.802304, 5.416798, 33.688499], [2.786665, 5.399555, 41.563661], [5.536861, 2.63734, 25.734823], [5.512301, 2.612647, 33.696131], [5.507958, 2.605655, 41.564843], [2.771774, 0.072668, 22.121696], [2.723845, 0.147316, 29.818581], [2.709555, 0.138262, 37.702516], [2.730036, 0.068824, 45.546804], [0.015689, 2.945982, 29.801175], [-0.000442, 2.942413, 37.694883], [-0.052155, 2.86891, 45.590883]]}}, "run_times": ["r²SCAN relaxation of a strained layer in the DFT code, 4 runs (20 atoms): 50 to 124 s each on 16 vCPUs (AMD EPYC, Intel Xeon).", "r²SCAN bands and permittivity of a strained layer in the DFT code, 2 runs (20 atoms): 119 to 309 s each on 16 vCPUs (Intel Xeon).", "r²SCAN, HSE06, dielectric-dependent hybrid and spin–orbit levels of a strained layer in the DFT code, 2 runs (20 atoms): 153 to 182 s each on 16 vCPUs (AMD EPYC, Intel Xeon).", "r²SCAN relaxation of the superlattice (120 atoms): 414 s on 16 vCPUs (Intel Xeon)."]}